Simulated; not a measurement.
{"formula": "SrZrV2O8", "space_group": "C2/m", "property": "electronic permittivity and Born charges", "method": {"name": "HSE06 perturbation theory, with the ions held, on the structure from r²SCAN", "program": "dft", "known_error": "In our tests of HSE06 on 19 crystals without moments, the electronic permittivity was typically 2% from the measured one, and at worst 35% too low."}, "notes": ["The indices and the reflectance, at normal incidence, hold well below the gap and above the vibrations, and the polarisability is by Clausius and Mossotti's relation. A single permittivity is a mean over directions, and the single index and the reflectance follow from the mean electronic permittivity. The principal indices are listed lowest first, and the birefringence is their spread.", "Tensors have x along a and y in the plane of a and b, and a Born tensor is that of the atom at its site's listed position, with a row for each direction of the field. An element's sites are numbered in the structure's order.", "The structure's stability wasn't tested in HSE06.", "The remaining notes are on the crystal's structure and ground state.", "In our tests on thirteen oxides of pentavalent V, the gap in r²SCAN was from 13% narrower than the measured one to 30% wider, and more often wider."], "values": {"electronic_permittivity": 3.47, "refractive_index": 1.86, "principal_refractive_indices": [1.822, 1.859, 1.905], "birefringence": 0.082, "reflectance_below_the_gap": 0.091, "electronic_polarisability_Å3_per_formula_unit": 20.0, "electronic_permittivity_tensor": [[3.45, 0, 0.01], [0, 3.63, 0], [0.01, 0, 3.32]], "born_charges_e": [{"site": "Sr", "mean": 2.7, "tensor": [[2.52, 0, 0.47], [0, 2.48, 0], [-0.46, 0, 3.1]]}, {"site": "Zr", "mean": 6.24, "tensor": [[6.71, 0, -1.72], [0, 6.79, 0], [1.39, 0, 5.21]]}, {"site": "V", "mean": 4.08, "tensor": [[3.97, 0, 0.62], [0, 4.52, 0], [-0.22, 0, 3.75]]}, {"site": "O1", "mean": -2.2, "tensor": [[-3.88, 0, -1.67], [0, -0.89, 0], [-1.77, 0, -1.85]]}, {"site": "O2", "mean": -1.58, "tensor": [[-1.37, 0, 0.62], [0, -0.75, 0], [1.16, 0, -2.63]]}, {"site": "O3", "mean": -2.38, "tensor": [[-1.67, -1.55, 0.53], [-1.36, -3.76, 0.98], [0.19, 0.68, -1.71]]}]}, "structure": {"cell": {"a": 8.75, "b": 5.747, "c": 7.368, "beta": 91.09}, "sites": [["Sr", "2a", 0, 0, 0], ["Zr", "2c", 0, 0, 0.5], ["V", "4i", 0.3661, 0, 0.7278], ["O", "4i", 0.2318, 0, 0.5587], ["O", "4i", 0.2865, 0, 0.9282], ["O", "8j", 0.025, 0.2457, 0.2911]], "relaxed_in": "r²SCAN", "starting_structure": "a calculated one, made by putting other elements into a structure from the Materials Project or the Crystallography Open Database and relaxing it with the learned potential PET-OMat"}, "ground_state": {"method": "r²SCAN", "program": "dft", "energy_above_hull_meV_per_atom": 4, "magnetic_order": "none"}, "run_times": {"this_property": ["HSE06 single point (12 atoms, 18 k-points): 10 s on 16 vCPUs (AMD EPYC).", "HSE06 DFPT permittivity and Born charges with their ground state (12 atoms, 18 k-points, further k-points of its own for the field's response): 34 s on 16 vCPUs (AMD EPYC).", "Together these used 12 vCPU-minutes."]}}